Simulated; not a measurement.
{"formula": "Ba4Bi2O9", "space_group": "P-1", "property": "spin–orbit splittings at the band edges", "method": {"name": "r²SCAN with spin–orbit coupling", "program": "dft", "known_error": "In our tests on 11 semiconductors with no atom heavier than tellurium, r²SCAN's split-off energies were typically 5% under the measured ones (in Carrier and Wei, arXiv:cond-mat/0403409), while its gaps are usually too narrow, and its spin splittings have had only one test against measurement (Sakano et al., arXiv:1205.3005)."}, "notes": ["The bands, and so the gap, were made self-consistent with spin–orbit coupling, with no atom moved.", "The crystal has an inversion, which with time reversal keeps every level twofold, so no band's spins are split.", "The remaining notes are on the crystal's structure and ground state.", "The gap in r²SCAN is typically 20 to 30% too narrow, by our tests."], "structure": {"cell": {"a": 6.242, "b": 8.797, "c": 11.012, "alpha": 113.94, "beta": 105.86, "gamma": 90.93}, "sites": [["Ba", "2i", 0.151, 0.3879, 0.3097], ["Ba", "2i", 0.1507, 0.9104, 0.3111], ["Ba", "2i", 0.3263, 0.3265, 0.6594], ["Ba", "2i", 0.4948, 0.7435, 0.9952], ["Bi", "1a", 0, 0, 0], ["Bi", "1c", 0, 0.5, 0], ["Bi", "2i", 0.3484, 0.8445, 0.6771], ["O", "2i", 0.0547, 0.7604, 1.0048], ["O", "2i", 0.0675, 0.8115, 0.5141], ["O", "2i", 0.1261, 0.9347, 0.8263], ["O", "2i", 0.2238, 0.425, 0.8883], ["O", "2i", 0.2553, 0.5732, 0.1871], ["O", "2i", 0.2858, 0.6229, 0.687], ["O", "2i", 0.3267, 0.112, 0.1364], ["O", "2i", 0.4318, 0.2324, 0.4375], ["O", "2i", 0.4349, 0.0906, 0.7291]], "relaxed_in": "r²SCAN", "starting_structure": "a guess, made by putting other elements into another crystal's structure, and relaxing or resizing it with learned potentials"}, "values": {"r²SCAN_gap_without_the_coupling_eV": 1.36, "r²SCAN_gap_with_the_coupling_eV": 1.39, "valence_top_at": "Γ", "conduction_bottom_at": "Γ", "valence_spin_splitting_meV": 0, "valence_spin_splitting_coefficient_α_eV_Å": 0, "conduction_spin_splitting_meV": 0, "conduction_spin_splitting_coefficient_α_eV_Å": 0}, "ground_state": {"method": "r²SCAN", "program": "dft", "energy_above_hull_meV_per_atom": 0, "magnetic_order": "none"}, "notes_on_the_results": {"notes": ["Without the coupling, neither edge is a threefold level that lies clear of the other bands, so no split-off energy is given."]}, "run_times": {"this_property": ["r²SCAN+SOC single point with band energies (30 atoms, 20 k-points, with a search for the band edges over many further k-points): 36 s on 16 vCPUs (AMD EPYC)."]}}